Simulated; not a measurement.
{"formula": "MgV5Ru6", "space_group": "Immm", "property": "Bader charges", "method": {"name": "r²SCAN, with Bader's analysis of the density", "program": "our DFT code", "known_error": "In our tests on over 100 crystals, our DFT code's and VASP's mean charges of an element differed by 0.01 e in the median, and by about 0.3 e at most, in perchlorates, where our DFT code's match a calculation with all the electrons."}, "notes": ["Sites are numbered by element in the order of the structure's list, and are given only where an element's atoms differ by 0.05 e or more.", "A Bader charge is not an oxidation state: in a salt it's usually smaller, and in an alloy it also counts how the atoms share the space.", "Our own script averages the atoms' charges, and gives any maximum of the density on a bond between two like atoms of a non-metal or metalloid to those atoms.", "Electrons between the atoms, as in an electride, count as an atom's unless the density has a maximum there.", "The remaining notes are on the crystal's structure and ground state.", "r²SCAN can give a metal moments that are too large, or that the real one lacks, and can choose the wrong order."], "values": {"mean_charges_e": {"Mg": 1.58, "V": 1.12, "Ru": -1.2}, "charges_of_unlike_sites_e": {"Ru1": -1.27, "Ru2": -1.16}, "mean_basin_volumes_Å3": {"Mg": 4.6, "V": 9.4, "Ru": 18.4}}, "structure": {"cell": {"a": 4.245, "b": 6, "c": 12.704}, "sites": [["Mg", "2a", 0, 0, 0], ["V", "2d", 0.5, 0, 0.5], ["V", "4i", 0, 0, 0.3348], ["V", "4j", 0.5, 0, 0.1661], ["Ru", "4h", 0, 0.2452, 0.5], ["Ru", "8l", 0, 0.252, 0.1697]], "relaxed_in": "r²SCAN", "starting_structure": "a calculated one from the Alexandria database"}, "ground_state": {"method": "r²SCAN", "program": "our DFT code", "energy_above_hull_meV_per_atom": 19, "magnetic_order": "ferromagnetic"}, "repeats": [{"of": "Bader's analysis", "report": ["The program critic2 divided VASP's r²SCAN density of our DFT code's structure among the atoms by Bader's method.", "Bader charges, in e, as each element's mean: Mg +1.53, V +1.09 and Ru −1.16.", "Where an element's atoms differ, their charges by site are: Ru1 −1.22 and Ru2 −1.13."]}], "run_times": {"this_property": ["Our DFT code, r²SCAN single point with Bader charges (12 atoms, 540 k-points, spin-polarised): 36 s on 16 vCPUs (AMD EPYC)."]}}